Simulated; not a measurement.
{"formula": "Pd(SO4)2", "space_group": "C2/m", "property": "orbital make-up of the electronic states", "method": {"name": "r²SCAN+rVV10, with Löwdin's projections of the states", "program": "our DFT code", "known_error": "In our tests on 61 crystals, our DFT code and VASP agreed within 0.05 eV on a centre and 1 point on a share nine times in ten, but another choice of orbitals often changes a share by 10 to 60% of itself, and typically moves a centre by 0.1 eV, or by 0.3 for an early metal's d and 0.7 for a metal's p."}, "notes": ["Our DFT code projects the states on free atoms' orbitals, made orthogonal by Löwdin's method, and our own script averages over energy, so counts and shares are approximate.", "A shell's centre is the mean energy of the middle 80% of its filled states, over all its element's atoms, and its marks are the means around their 10% and 90% points. Its count includes its share of the bonds, so a formally empty shell has one too.", "What a shell has below the lowest energy that is counted, as in the 2s bands of N, O and F, is left out, so its count can be short.", "Energies are from the valence-band top, and states are counted down to −12 eV. A shell may have gaps between its marks, so its centre is a mean and needn't be a level. Weight in a distant band can pull a mark far out, and the centre too.", "The shares of the highest filled and the lowest empty state are means over any states that are degenerate with them. Those within 0.3 eV can differ, since a flatter band nearby can outweigh that state.", "The rest of the states lies in shells that aren't named, such as most elements' outer s, or in no orbital, as between the atoms. Most metals' empty p shells aren't projected on, so their neighbours' counts and shares take in part of that weight.", "The remaining notes are on the crystal's structure and ground state.", "In our tests on compounds of Rh, Ir, Pd, Pt or Au with oxygen or a halogen, the gap in r²SCAN+rVV10 was typically 30 to 50% narrower than HSE06's, which may itself be too wide."], "caution": "The crystal's structure or ground state is in some doubt; see the notes after the results.", "structure": {"cell": {"a": 9.518, "b": 6.59, "c": 4.55, "beta": 100.8}, "sites": [["Pd", "2a", 0, 0, 0], ["S", "4i", 0.1966, 0, 0.6576], ["O", "4i", 0.1748, 0, 0.321], ["O", "4i", 0.3467, 0, 0.7636], ["O", "8j", 0.115, 0.1754, 0.7654]], "relaxed_in": "r²SCAN+rVV10", "starting_structure": "a calculated one from the Alexandria database"}, "values": {"filled_shells": {"Pd 4d": {"electrons_per_atom": 8.0, "centre_eV": -3.44, "lower_mark_eV": -7.1, "upper_mark_eV": -1.1}, "S 3p": {"electrons_per_atom": 1.3, "centre_eV": -6.25, "lower_mark_eV": -7.7, "upper_mark_eV": -2.7}, "O 2p": {"electrons_per_atom": 4.7, "centre_eV": -3.24, "lower_mark_eV": -7.4, "upper_mark_eV": -0.6}}, "shares_within_0.3_eV_of_the_valence_band_top_percent": {"O 2p": 80, "Pd 4d": 19, "the rest": 1}, "shares_within_0.3_eV_of_the_conduction_band_bottom_percent": {"O 2p": 48, "Pd 4d": 43, "S 3p": 2, "the rest": 7}, "shares_of_the_highest_filled_state_percent": {"O 2p": 81, "Pd 4d": 18, "the rest": 1}, "shares_of_the_lowest_empty_state_percent": {"O 2p": 47, "Pd 4d": 42, "S 3p": 3, "the rest": 8}}, "ground_state": {"method": "r²SCAN+rVV10", "program": "our DFT code", "energy_above_hull_meV_per_atom": 0, "magnetic_order": "none"}, "notes_on_the_results": {"notes": ["The remaining notes are on the crystal's structure and ground state.", "The crystal's relaxation moved far from the starting structure.", "Learned potentials relaxed some other structures of this formula and put them higher, and DFT didn't calculate them, so one may still be lower."]}, "run_times": {"this_property": ["Our DFT code, r²SCAN+rVV10 single point with density of states (11 atoms, 150 k-points, 1,573-point k-mesh for the density of states): 15 s on 16 vCPUs (AMD EPYC)."]}}